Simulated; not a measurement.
{"formula": "Sr2TeCl2", "space_group": "P-3m1", "property": "electric field gradients and quadrupole couplings", "method": {"name": "r²SCAN+rVV10", "program": "dft", "known_error": "In our tests on 74 crystals, 83 quadrupole couplings of various elements lay typically 10% from the measured ones, and within 25% four times in five, though small ones can be far off."}, "notes": ["The gradients are for atoms at rest. Vzz is the tensor's principal value of largest size. A coupling is the size of eQVzz/h, for the isotope's tabulated quadrupole moment Q (Stone, IAEA, INDC(NDS)-0833, 2021).", "Spin–orbit coupling is left out, which can move the gradients at and beside Te. In our tests it moved some heavy elements' by next to nothing, and Bi's in Bi₂Se₃ by over half.", "The remaining notes are on the crystal's structure and ground state.", "The gap in r²SCAN+rVV10 is typically 20 to 30% too narrow, by our tests.", "With spin–orbit coupling a gap in r²SCAN+rVV10 is usually too narrow, so it needn't be nearer the real one than the gap without."], "values": {"sites": {"Sr": {"Vzz_1e21_V_per_m2": 0.82, "asymmetry": 0.0, "isotope": "87Sr", "quadrupole_coupling_size_MHz": 6.03, "highest_NQR_line_MHz": 1.0}, "Te": {"Vzz_1e21_V_per_m2": -0.81, "asymmetry": 0.0}, "Cl": {"Vzz_1e21_V_per_m2": -0.76, "asymmetry": 0.0, "Vzz_axis": "along c (towards a neighbouring Sr)", "isotope": "35Cl", "quadrupole_coupling_size_MHz": 1.5, "highest_NQR_line_MHz": 0.75}}}, "structure": {"cell": {"a": 4.778, "c": 7.996}, "sites": [["Sr", "2d", "1/3", "2/3", 0.2406], ["Te", "1a", 0, 0, 0], ["Cl", "2d", "1/3", "2/3", 0.6258]], "relaxed_in": "r²SCAN+rVV10", "starting_structure": "a calculated one from the Alexandria database"}, "ground_state": {"method": "r²SCAN+rVV10", "program": "dft", "energy_above_hull_meV_per_atom": 16, "magnetic_order": "none"}, "notes_on_the_results": {"notes": ["By Löwdin's projections, Cl's p orbital along the axis of Vzz holds 1.83 electrons, and the two across it 1.83 each on average. These counts move charge from anions to cations, so they compare only between sites with like neighbours, and to about 0.03 electron. In our tests an imbalance of under 0.2 electron followed the gradient poorly."]}, "run_times": {"this_property": ["r²SCAN+rVV10 single point with electric field gradients (5 atoms, 288 k-points): 11 s on 4 vCPUs (Intel Xeon).", "r²SCAN+rVV10 single point (5 atoms, 288 k-points): 15 s on 4 vCPUs (Intel Xeon).", "Together these used 1.7 vCPU-minutes."]}}